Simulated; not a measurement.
{"material": "amorphous Hf₀.₉Si₀.₁O₁.₄₅N₀.₃₆ on 4H-SiC", "family": "amorphous insulators on GaN and silicon carbide", "design": {"channel": "4H-SiC", "host": "Hf", "guest": "Si", "share": 0.1, "nitrogen": 0.2}, "what": "one periodic stack of amorphous Hf₀.₉Si₀.₁O₁.₄₅N₀.₃₆ and 4H-SiC(0001), with two interfaces", "formula": "Hf30C120H24N14O57Si123", "method": "Quenched from the melt with the learned potential PET-MAD, and partly relaxed in r²SCAN with the channel's inner planes held. The barriers use this stack's line-up, HSE06 edges for the channel, and dielectric-dependent PBE0 edges for the vibrating glass. The channel is two mirrored halves, whose backs are capped with hydrogen and face each other across a gap.", "check_against_measurements": {"summary": "Barriers for holes were compared with 18 photoemission values from three groups, mostly of simple oxides on GaN. A change of insulator within one group's values was 0.63 eV off, against 1.03 eV for predicting no change, but among the metal oxides alone it was hardly better than predicting no change. Barriers for electrons failed the same check (1.6 eV off, no better than no change), and oxynitrides, the interface's own dipole and the other properties are unchecked.", "properties": {"barrier for holes": {"bar": "missed, with an error in a change of 0.63 eV, where 0.5 was allowed and predicting no change gives 1.03", "least_change_taken_as_resolved": "0.65 eV"}}, "failed": {"barrier for electrons": "an error in a change of 1.63 eV, against a bar of 0.50 and 1.60 for predicting no change"}}, "known_limit": "Against 12 measured cases on GaN and SiC, ten of this method's conduction edges were within about 0.8 eV, as often high as low. MgO's was about 3 eV too low, and that of an oxide of Al and Ti 1.5 eV too high. So a change in the barrier for electrons between insulators was no better than predicting none.", "caveats": ["By our own rule, a cell is partly crystallised if its cations' strongest Bragg peak is over half a perfect crystal's. Glassy ones have 0.15 to 0.4 of it, and some lie between.", "The hybrid's gaps of these glasses can miss those of real films by about 2 eV either way. Silica's is 9.9 eV against a measured 8.9 (Afanas'ev and Stesmans, 2000), and MgO's barriers on GaN are 2.3 eV for holes and 0.1 for electrons, against a measured 1.2 and 2.8 (Supardan and colleagues, 2019)."], "against_photoemission": "This very pair wasn't compared. In the check's HfO₂ on 4H-SiC, the insulator's conduction edge over the channel's valence edge is 0.23 eV above one group's measured value, and the barrier for holes is 0.57 eV above one group's measured value. Nitrogen moves the valence edge, and this design may miss by another amount.", "quench_ps": 13.8, "partly_crystallised": false, "strongest_bragg_peak_of_the_cations": 0.277, "barriers_ev": {"electrons": 0.628, "holes": 1.175}, "r2scan_gap_at_one_k_point_ev": 2.848, "largest_force_left_ev_angstrom": 0.104, "structure_from_learned_potential": {"lattice_angstrom": [[9.228, 5.328, 0.0], [-9.228, 5.328, 0.0], [0.0, 0.0, 43.744]], "sites_fractional": [["Si", 0.9982, 0.499, 0.6259], ["Si", 0.1661, 0.8336, 0.6249], ["Si", 0.0053, 0.9981, 0.626], ["Si", 0.168, 0.3301, 0.6275], ["Si", 0.3336, 0.6648, 0.6251], ["Si", 0.3366, 0.1656, 0.6292], ["Si", 0.5047, 0.5051, 0.6268], ["Si", 0.6682, 0.8336, 0.6261], ["Si", 0.5026, 0.0007, 0.6276], ["Si", 0.6688, 0.3344, 0.6281], ["Si", 0.8326, 0.6673, 0.626], ["Si", 0.8317, 0.1656, 0.6294], ["C", 0.1668, 0.6665, 0.6119], ["C", 0.3352, 0.0002, 0.613], ["C", 0.1706, 0.1654, 0.6127], ["C", 0.3344, 0.4986, 0.6121], ["C", 0.5006, 0.8338, 0.6125], ["C", 0.5008, 0.3339, 0.6141], ["C", 0.6681, 0.6677, 0.6113], ["C", 0.8375, 0.002, 0.6135], ["C", 0.6677, 0.1671, 0.6131], ["C", 0.8328, 0.4999, 0.6121], ["C", 0.0001, 0.8317, 0.6111], ["C", 0.9999, 0.3316, 0.6137], ["Si", 0.1665, 0.6666, 0.5686], ["Si", 0.3339, 0.0006, 0.5693], ["Si", 0.1677, 0.1665, 0.5693], ["Si", 0.3335, 0.4995, 0.569], ["Si", 0.5001, 0.8336, 0.569], ["Si", 0.4998, 0.3332, 0.5698], ["Si", 0.6667, 0.6666, 0.5686], ["Si", 0.8344, 0.0009, 0.5695], ["Si", 0.667, 0.1669, 0.5696], ["Si", 0.8328, 0.4997, 0.569], ["Si", 0.9997, 0.833, 0.5683], ["Si", 0.9995, 0.3324, 0.5697], ["C", 0.1667, 0.5, 0.5546], ["C", 0.3333, 0.8333, 0.5546], ["C", 0.1667, 1.0, 0.5546], ["C", 0.3333, 0.3333, 0.5546], ["C", 0.5, 0.6667, 0.5546], ["C", 0.5, 0.1667, 0.5546], ["C", 0.6667, 0.5, 0.5546], ["C", 0.8333, 0.8333, 0.5546], ["C", 0.6667, 1.0, 0.5546], ["C", 0.8333, 0.3333, 0.5546], ["C", 0.0, 0.6667, 0.5546], ["C", 0.0, 0.1667, 0.5546], ["Si", 0.1667, 0.5, 0.5113], ["Si", 0.3333, 0.8333, 0.5113], ["Si", 0.1667, 1.0, 0.5113], ["Si", 0.3333, 0.3333, 0.5113], ["Si", 0.5, 0.6667, 0.5113], ["Si", 0.5, 0.1667, 0.5113], ["Si", 0.6667, 0.5, 0.5113], ["Si", 0.8333, 0.8333, 0.5113], ["Si", 0.6667, 1.0, 0.5113], ["Si", 0.8333, 0.3333, 0.5113], ["Si", 0.0, 0.6667, 0.5113], ["Si", 0.0, 0.1667, 0.5113], ["C", 0.1667, 0.6667, 0.4969], ["C", 0.3333, 0.0, 0.4969], ["C", 0.1667, 0.1667, 0.4969], ["C", 0.3333, 0.5, 0.4969], ["C", 0.5, 0.8333, 0.4969], ["C", 0.5, 0.3333, 0.4969], ["C", 0.6667, 0.6667, 0.4969], ["C", 0.8333, 0.0, 0.4969], ["C", 0.6667, 0.1667, 0.4969], ["C", 0.8333, 0.5, 0.4969], ["C", 0.0, 0.8333, 0.4969], ["C", 0.0, 0.3333, 0.4969], ["Si", 0.1667, 0.6667, 0.4538], ["Si", 0.3333, 0.0, 0.4538], ["Si", 0.1667, 0.1667, 0.4538], ["Si", 0.3333, 0.5, 0.4538], ["Si", 0.5, 0.8333, 0.4538], ["Si", 0.5, 0.3333, 0.4538], ["Si", 0.6667, 0.6667, 0.4538], ["Si", 0.8333, 0.0, 0.4538], ["Si", 0.6667, 0.1667, 0.4538], ["Si", 0.8333, 0.5, 0.4538], ["Si", 0.0, 0.8333, 0.4538], ["Si", 0.0, 0.3333, 0.4538], ["C", 1.0, 0.5, 0.4395], ["C", 0.1667, 0.8333, 0.4395], ["C", 0.0, 0.0, 0.4395], ["C", 0.1667, 0.3333, 0.4395], ["C", 0.3333, 0.6667, 0.4395], ["C", 0.3333, 0.1667, 0.4395], ["C", 0.5, 0.5, 0.4395], ["C", 0.6667, 0.8333, 0.4395], ["C", 0.5, 1.0, 0.4395], ["C", 0.6667, 0.3333, 0.4395], ["C", 0.8333, 0.6667, 0.4395], ["C", 0.8333, 0.1667, 0.4395], ["Si", 1.0, 0.5, 0.3962], ["Si", 0.1667, 0.8333, 0.3962], ["Si", 0.0, 0.0, 0.3962], ["Si", 0.1667, 0.3333, 0.3962], ["Si", 0.3333, 0.6667, 0.3962], ["Si", 0.3333, 0.1667, 0.3962], ["Si", 0.5, 0.5, 0.3962], ["Si", 0.6667, 0.8333, 0.3962], ["Si", 0.5, 1.0, 0.3962], ["Si", 0.6667, 0.3333, 0.3962], ["Si", 0.8333, 0.6667, 0.3962], ["Si", 0.8333, 0.1667, 0.3962], ["C", 0.1667, 0.6667, 0.3818], ["C", 0.3333, 0.0, 0.3818], ["C", 0.1667, 0.1667, 0.3818], ["C", 0.3333, 0.5, 0.3818], ["C", 0.5, 0.8333, 0.3818], ["C", 0.5, 0.3333, 0.3818], ["C", 0.6667, 0.6667, 0.3818], ["C", 0.8333, 0.0, 0.3818], ["C", 0.6667, 0.1667, 0.3818], ["C", 0.8333, 0.5, 0.3818], ["C", 0.0, 0.8333, 0.3818], ["C", 0.0, 0.3333, 0.3818], ["H", 0.1667, 0.6667, 0.3574], ["H", 0.3333, 0.0, 0.3574], ["H", 0.1667, 0.1667, 0.3574], ["H", 0.3333, 0.5, 0.3574], ["H", 0.5, 0.8333, 0.3574], ["H", 0.5, 0.3333, 0.3574], ["H", 0.6667, 0.6667, 0.3574], ["H", 0.8333, 0.0, 0.3574], ["H", 0.6667, 0.1667, 0.3574], ["H", 0.8333, 0.5, 0.3574], ["H", 0.0, 0.8333, 0.3574], ["H", 0.0, 0.3333, 0.3574], ["Si", 0.002, 0.5022, 0.0002], ["Si", 0.1685, 0.834, 0.9993], ["Si", 0.0027, 0.004, 0.9995], ["Si", 0.1671, 0.3357, 0.0003], ["Si", 0.3359, 0.6714, 0.0011], ["Si", 0.3325, 0.1641, 0.0004], ["Si", 0.4994, 0.5075, 0.0014], ["Si", 0.6709, 0.8367, 0.0], ["Si", 0.499, 0.0026, 0.9986], ["Si", 0.6688, 0.3337, 0.0008], ["Si", 0.8328, 0.6659, 0.9998], ["Si", 0.8352, 0.173, 0.9996], ["C", 0.1676, 0.6682, 0.0144], ["C", 0.3335, 0.9999, 0.0147], ["C", 0.1679, 0.1686, 0.0143], ["C", 0.3323, 0.5029, 0.0149], ["C", 0.5039, 0.8376, 0.0137], ["C", 0.5006, 0.3362, 0.0131], ["C", 0.6686, 0.6701, 0.0151], ["C", 0.836, 0.0044, 0.0134], ["C", 0.6659, 0.1669, 0.0142], ["C", 0.8347, 0.5007, 0.0144], ["C", 0.0007, 0.835, 0.0133], ["C", 0.0018, 0.3364, 0.0146], ["Si", 0.1666, 0.6669, 0.0576], ["Si", 0.3333, 0.9998, 0.0576], ["Si", 0.1665, 0.1665, 0.0575], ["Si", 0.3329, 0.5004, 0.0579], ["Si", 0.5009, 0.8344, 0.0573], ["Si", 0.5001, 0.3337, 0.0573], ["Si", 0.6672, 0.6675, 0.0579], ["Si", 0.8338, 0.0008, 0.0572], ["Si", 0.6663, 0.1664, 0.0574], ["Si", 0.8337, 0.5001, 0.0576], ["Si", 0.0003, 0.8338, 0.057], ["Si", 0.0003, 0.3339, 0.0576], ["C", 0.1667, 0.5, 0.0718], ["C", 0.3333, 0.8333, 0.0718], ["C", 0.1667, 1.0, 0.0718], ["C", 0.3333, 0.3333, 0.0718], ["C", 0.5, 0.6667, 0.0718], ["C", 0.5, 0.1667, 0.0718], ["C", 0.6667, 0.5, 0.0718], ["C", 0.8333, 0.8333, 0.0718], ["C", 0.6667, 1.0, 0.0718], ["C", 0.8333, 0.3333, 0.0718], ["C", 0.0, 0.6667, 0.0718], ["C", 0.0, 0.1667, 0.0718], ["Si", 0.1667, 0.5, 0.1151], ["Si", 0.3333, 0.8333, 0.1151], ["Si", 0.1667, 1.0, 0.1151], ["Si", 0.3333, 0.3333, 0.1151], ["Si", 0.5, 0.6667, 0.1151], ["Si", 0.5, 0.1667, 0.1151], ["Si", 0.6667, 0.5, 0.1151], ["Si", 0.8333, 0.8333, 0.1151], ["Si", 0.6667, 1.0, 0.1151], ["Si", 0.8333, 0.3333, 0.1151], ["Si", 0.0, 0.6667, 0.1151], ["Si", 0.0, 0.1667, 0.1151], ["C", 0.1667, 0.6667, 0.1295], ["C", 0.3333, 0.0, 0.1295], ["C", 0.1667, 0.1667, 0.1295], ["C", 0.3333, 0.5, 0.1295], ["C", 0.5, 0.8333, 0.1295], ["C", 0.5, 0.3333, 0.1295], ["C", 0.6667, 0.6667, 0.1295], ["C", 0.8333, 0.0, 0.1295], ["C", 0.6667, 0.1667, 0.1295], ["C", 0.8333, 0.5, 0.1295], ["C", 0.0, 0.8333, 0.1295], ["C", 0.0, 0.3333, 0.1295], ["Si", 0.1667, 0.6667, 0.1727], ["Si", 0.3333, 0.0, 0.1727], ["Si", 0.1667, 0.1667, 0.1727], ["Si", 0.3333, 0.5, 0.1727], ["Si", 0.5, 0.8333, 0.1727], ["Si", 0.5, 0.3333, 0.1727], ["Si", 0.6667, 0.6667, 0.1727], ["Si", 0.8333, 0.0, 0.1727], ["Si", 0.6667, 0.1667, 0.1727], ["Si", 0.8333, 0.5, 0.1727], ["Si", 0.0, 0.8333, 0.1727], ["Si", 0.0, 0.3333, 0.1727], ["C", 1.0, 0.5, 0.1869], ["C", 0.1667, 0.8333, 0.1869], ["C", 0.0, 0.0, 0.1869], ["C", 0.1667, 0.3333, 0.1869], ["C", 0.3333, 0.6667, 0.1869], ["C", 0.3333, 0.1667, 0.1869], ["C", 0.5, 0.5, 0.1869], ["C", 0.6667, 0.8333, 0.1869], ["C", 0.5, 1.0, 0.1869], ["C", 0.6667, 0.3333, 0.1869], ["C", 0.8333, 0.6667, 0.1869], ["C", 0.8333, 0.1667, 0.1869], ["Si", 1.0, 0.5, 0.2302], ["Si", 0.1667, 0.8333, 0.2302], ["Si", 0.0, 0.0, 0.2302], ["Si", 0.1667, 0.3333, 0.2302], ["Si", 0.3333, 0.6667, 0.2302], ["Si", 0.3333, 0.1667, 0.2302], ["Si", 0.5, 0.5, 0.2302], ["Si", 0.6667, 0.8333, 0.2302], ["Si", 0.5, 1.0, 0.2302], ["Si", 0.6667, 0.3333, 0.2302], ["Si", 0.8333, 0.6667, 0.2302], ["Si", 0.8333, 0.1667, 0.2302], ["C", 0.1667, 0.6667, 0.2447], ["C", 0.3333, 0.0, 0.2447], ["C", 0.1667, 0.1667, 0.2447], ["C", 0.3333, 0.5, 0.2447], ["C", 0.5, 0.8333, 0.2447], ["C", 0.5, 0.3333, 0.2447], ["C", 0.6667, 0.6667, 0.2447], ["C", 0.8333, 0.0, 0.2447], ["C", 0.6667, 0.1667, 0.2447], ["C", 0.8333, 0.5, 0.2447], ["C", 0.0, 0.8333, 0.2447], ["C", 0.0, 0.3333, 0.2447], ["H", 0.1667, 0.6667, 0.2691], ["H", 0.3333, 0.0, 0.2691], ["H", 0.1667, 0.1667, 0.2691], ["H", 0.3333, 0.5, 0.2691], ["H", 0.5, 0.8333, 0.2691], ["H", 0.5, 0.3333, 0.2691], ["H", 0.6667, 0.6667, 0.2691], ["H", 0.8333, 0.0, 0.2691], ["H", 0.6667, 0.1667, 0.2691], ["H", 0.8333, 0.5, 0.2691], ["H", 0.0, 0.8333, 0.2691], ["H", 0.0, 0.3333, 0.2691], ["Hf", 0.0629, 0.0068, 0.8693], ["O", 0.029, 0.9828, 0.6639], ["O", 0.6464, 0.0433, 0.8359], ["O", 0.1501, 0.8282, 0.6638], ["O", 0.9438, 0.088, 0.8483], ["Hf", 0.3412, 0.4898, 0.6903], ["O", 0.1853, 0.0303, 0.9113], ["O", 0.1774, 0.8279, 0.9621], ["O", 0.56, 0.4481, 0.86], ["O", 0.2672, 0.0691, 0.8499], ["Hf", 0.9927, 0.2805, 0.8746], ["O", 0.6411, 0.5962, 0.7913], ["O", 0.9123, 0.8688, 0.7113], ["O", 0.3182, 0.5681, 0.9106], ["Hf", 0.0277, 0.3599, 0.7472], ["O", 0.561, 0.8702, 0.9035], ["N", 0.0126, 0.6977, 0.7111], ["O", 0.0598, 0.2394, 0.7862], ["O", 0.1447, 0.782, 0.7823], ["N", 0.2077, 0.5452, 0.7243], ["O", 0.6853, 0.278, 0.7903], ["O", 0.2075, 0.0085, 0.7179], ["Hf", 0.6273, 0.4727, 0.9379], ["O", 0.2532, 0.7984, 0.9074], ["O", 0.3662, 0.4822, 0.7827], ["O", 0.8384, 0.1967, 0.963], ["Hf", 0.1587, 0.6526, 0.6909], ["Hf", 0.8188, 0.7815, 0.8089], ["Hf", 0.0761, 0.8412, 0.7462], ["Hf", 0.501, 0.7012, 0.9294], ["O", 0.3235, 0.3378, 0.8332], ["Hf", 0.3293, 0.9801, 0.9307], ["O", 0.4245, 0.3364, 0.9171], ["Hf", 0.8086, 0.4969, 0.6959], ["N", 0.5593, 0.1379, 0.7314], ["O", 0.4429, 0.0294, 0.7921], ["Hf", 0.4894, 0.5546, 0.8242], ["N", 0.4519, 0.2828, 0.7718], ["Hf", 0.5386, 0.8846, 0.8021], ["N", 0.4916, 0.6472, 0.7227], ["Hf", 0.8411, 0.3339, 0.9315], ["O", 0.5032, 0.0071, 0.6652], ["O", 0.9968, 0.5099, 0.6636], ["Hf", 0.2141, 0.2195, 0.9327], ["O", 0.3214, 0.148, 0.9628], ["Hf", 0.265, 0.2683, 0.7903], ["N", 0.8171, 0.656, 0.9608], ["Hf", 0.6875, 0.7282, 0.6979], ["Hf", 0.8624, 0.1451, 0.8102], ["O", 0.3411, 0.8234, 0.7143], ["N", 0.922, 0.332, 0.8361], ["O", 0.6792, 0.3467, 0.6654], ["O", 0.1702, 0.332, 0.963], ["Hf", 0.4003, 0.037, 0.6996], ["Hf", 0.7617, 0.6113, 0.8725], ["O", 0.8751, 0.3623, 0.7184], ["Hf", 0.1551, 0.1637, 0.6964], ["O", 0.0044, 0.5025, 0.9621], ["O", 0.9144, 0.8231, 0.8931], ["Hf", 0.8582, 0.4391, 0.809], ["Hf", 0.2286, 0.9511, 0.8086], ["O", 0.0268, 0.4457, 0.9056], ["O", 0.3376, 0.1522, 0.6673], ["N", 0.7492, 0.9226, 0.7946], ["O", 0.8164, 0.1555, 0.7619], ["O", 0.4182, 0.7744, 0.7674], ["O", 0.4766, 0.1163, 0.8945], ["O", 0.7051, 0.9318, 0.7209], ["Si", 0.9917, 0.8175, 0.6826], ["O", 0.6536, 0.653, 0.9128], ["N", 0.8382, 0.6802, 0.6657], ["O", 0.6879, 0.7176, 0.8467], ["N", 0.8045, 0.1824, 0.8989], ["O", 0.994, 0.4806, 0.7767], ["O", 0.3434, 0.6793, 0.9633], ["O", 0.1736, 0.0484, 0.7798], ["N", 0.6884, 0.5471, 0.722], ["Si", 0.3734, 0.703, 0.7345], ["O", 0.853, 0.5979, 0.834], ["Hf", 0.6127, 0.0468, 0.8808], ["O", 0.8153, 0.1592, 0.6666], ["N", 0.178, 0.3198, 0.6662], ["Hf", 0.8668, 0.9916, 0.7488], ["O", 0.3253, 0.3364, 0.7202], ["O", 0.0018, 0.0064, 0.9609], ["O", 0.6771, 0.3384, 0.9622], ["Hf", 0.3806, 0.2616, 0.8726], ["Hf", 0.1794, 0.6177, 0.9296], ["O", 0.4857, 0.0044, 0.9615], ["O", 0.4471, 0.7143, 0.8283], ["N", 0.0012, 0.1713, 0.7225], ["Hf", 0.7524, 0.1431, 0.7101], ["O", 0.7629, 0.4659, 0.9061], ["O", 0.68, 0.8336, 0.9616], ["O", 0.0203, 0.8845, 0.8303], ["N", 0.1621, 0.2323, 0.8874], ["O", 0.9068, 0.8295, 0.7669], ["Hf", 0.5199, 0.4823, 0.7504], ["O", 0.3179, 0.6497, 0.663], ["Hf", 0.8497, 0.8265, 0.9374], ["Si", 0.5372, 0.1845, 0.7692], ["O", 0.6661, 0.8311, 0.6628], ["O", 0.4998, 0.5262, 0.964], ["O", 0.5163, 0.5314, 0.6646]]}, "structure_after_r2scan": {"lattice_angstrom": [[9.228, 5.328, 0.0], [-9.228, 5.328, 0.0], [0.0, 0.0, 43.744]], "sites_fractional": [["Si", 0.9988, 0.5013, 0.6251], ["Si", 0.1682, 0.8364, 0.6244], ["Si", 0.0072, 0.0011, 0.6259], ["Si", 0.1677, 0.3314, 0.628], ["Si", 0.3345, 0.6673, 0.6242], ["Si", 0.3374, 0.1675, 0.6284], ["Si", 0.5064, 0.5064, 0.6254], ["Si", 0.6686, 0.8344, 0.6259], ["Si", 0.506, 0.004, 0.6273], ["Si", 0.6698, 0.3369, 0.6275], ["Si", 0.835, 0.6724, 0.6261], ["Si", 0.8337, 0.1674, 0.6295], ["C", 0.1676, 0.6688, 0.6114], ["C", 0.3375, 0.0021, 0.6128], ["C", 0.1713, 0.1679, 0.6126], ["C", 0.3346, 0.4997, 0.6119], ["C", 0.5021, 0.8362, 0.6122], ["C", 0.5018, 0.3349, 0.6133], ["C", 0.67, 0.6702, 0.6108], ["C", 0.8383, 0.003, 0.6136], ["C", 0.6701, 0.1697, 0.613], ["C", 0.8335, 0.5032, 0.6119], ["C", 0.0025, 0.835, 0.6108], ["C", 0.0008, 0.3335, 0.6135], ["Si", 0.1666, 0.667, 0.5684], ["Si", 0.3344, 0.0007, 0.5692], ["Si", 0.1678, 0.1671, 0.5693], ["Si", 0.3331, 0.4992, 0.5689], ["Si", 0.5005, 0.8342, 0.5689], ["Si", 0.4999, 0.3331, 0.5695], ["Si", 0.6674, 0.6672, 0.5685], ["Si", 0.8346, 0.001, 0.5696], ["Si", 0.6676, 0.1673, 0.5696], ["Si", 0.8327, 0.5003, 0.569], ["Si", 1.0, 0.8334, 0.5683], ["Si", 0.9997, 0.3326, 0.5697], ["C", 0.1667, 0.5, 0.5546], ["C", 0.3333, 0.8333, 0.5546], ["C", 0.1667, 1.0, 0.5546], ["C", 0.3333, 0.3333, 0.5546], ["C", 0.5, 0.6667, 0.5546], ["C", 0.5, 0.1667, 0.5546], ["C", 0.6667, 0.5, 0.5546], ["C", 0.8333, 0.8333, 0.5546], ["C", 0.6667, 1.0, 0.5546], ["C", 0.8333, 0.3333, 0.5546], ["C", 0.0, 0.6667, 0.5546], ["C", 0.0, 0.1667, 0.5546], ["Si", 0.1667, 0.5, 0.5113], ["Si", 0.3333, 0.8333, 0.5113], ["Si", 0.1667, 1.0, 0.5113], ["Si", 0.3333, 0.3333, 0.5113], ["Si", 0.5, 0.6667, 0.5113], ["Si", 0.5, 0.1667, 0.5113], ["Si", 0.6667, 0.5, 0.5113], ["Si", 0.8333, 0.8333, 0.5113], ["Si", 0.6667, 1.0, 0.5113], ["Si", 0.8333, 0.3333, 0.5113], ["Si", 0.0, 0.6667, 0.5113], ["Si", 0.0, 0.1667, 0.5113], ["C", 0.1667, 0.6667, 0.4969], ["C", 0.3333, 0.0, 0.4969], ["C", 0.1667, 0.1667, 0.4969], ["C", 0.3333, 0.5, 0.4969], ["C", 0.5, 0.8333, 0.4969], ["C", 0.5, 0.3333, 0.4969], ["C", 0.6667, 0.6667, 0.4969], ["C", 0.8333, 0.0, 0.4969], ["C", 0.6667, 0.1667, 0.4969], ["C", 0.8333, 0.5, 0.4969], ["C", 0.0, 0.8333, 0.4969], ["C", 0.0, 0.3333, 0.4969], ["Si", 0.1667, 0.6667, 0.4538], ["Si", 0.3333, 0.0, 0.4538], ["Si", 0.1667, 0.1667, 0.4538], ["Si", 0.3333, 0.5, 0.4538], ["Si", 0.5, 0.8333, 0.4538], ["Si", 0.5, 0.3333, 0.4538], ["Si", 0.6667, 0.6667, 0.4538], ["Si", 0.8333, 0.0, 0.4538], ["Si", 0.6667, 0.1667, 0.4538], ["Si", 0.8333, 0.5, 0.4538], ["Si", 0.0, 0.8333, 0.4538], ["Si", 0.0, 0.3333, 0.4538], ["C", 1.0, 0.5, 0.4395], ["C", 0.1667, 0.8333, 0.4395], ["C", 0.0, 0.0, 0.4395], ["C", 0.1667, 0.3333, 0.4395], ["C", 0.3333, 0.6667, 0.4395], ["C", 0.3333, 0.1667, 0.4395], ["C", 0.5, 0.5, 0.4395], ["C", 0.6667, 0.8333, 0.4395], ["C", 0.5, 1.0, 0.4395], ["C", 0.6667, 0.3333, 0.4395], ["C", 0.8333, 0.6667, 0.4395], ["C", 0.8333, 0.1667, 0.4395], ["Si", 1.0, 0.5, 0.3962], ["Si", 0.1667, 0.8333, 0.3962], ["Si", 0.0, 0.0, 0.3962], ["Si", 0.1667, 0.3333, 0.3962], ["Si", 0.3333, 0.6667, 0.3962], ["Si", 0.3333, 0.1667, 0.3962], ["Si", 0.5, 0.5, 0.3962], ["Si", 0.6667, 0.8333, 0.3962], ["Si", 0.5, 1.0, 0.3962], ["Si", 0.6667, 0.3333, 0.3962], ["Si", 0.8333, 0.6667, 0.3962], ["Si", 0.8333, 0.1667, 0.3962], ["C", 0.1667, 0.6667, 0.3818], ["C", 0.3333, 0.0, 0.3818], ["C", 0.1667, 0.1667, 0.3818], ["C", 0.3333, 0.5, 0.3818], ["C", 0.5, 0.8333, 0.3818], ["C", 0.5, 0.3333, 0.3818], ["C", 0.6667, 0.6667, 0.3818], ["C", 0.8333, 0.0, 0.3818], ["C", 0.6667, 0.1667, 0.3818], ["C", 0.8333, 0.5, 0.3818], ["C", 0.0, 0.8333, 0.3818], ["C", 0.0, 0.3333, 0.3818], ["H", 0.1667, 0.6667, 0.3574], ["H", 0.3333, 0.0, 0.3574], ["H", 0.1667, 0.1667, 0.3574], ["H", 0.3333, 0.5, 0.3574], ["H", 0.5, 0.8333, 0.3574], ["H", 0.5, 0.3333, 0.3574], ["H", 0.6667, 0.6667, 0.3574], ["H", 0.8333, 0.0, 0.3574], ["H", 0.6667, 0.1667, 0.3574], ["H", 0.8333, 0.5, 0.3574], ["H", 0.0, 0.8333, 0.3574], ["H", 0.0, 0.3333, 0.3574], ["Si", 0.9981, 0.4971, 0.0006], ["Si", 0.1638, 0.8277, 0.9994], ["Si", 0.997, 0.9979, 0.9992], ["Si", 0.163, 0.3304, 0.0002], ["Si", 0.3316, 0.6663, 0.0014], ["Si", 0.3284, 0.1598, 0.0003], ["Si", 0.4952, 0.5019, 0.0013], ["Si", 0.6661, 0.8313, 0.9999], ["Si", 0.4946, 0.9974, 0.9986], ["Si", 0.664, 0.3292, 0.001], ["Si", 0.8277, 0.6598, 0.999], ["Si", 0.8308, 0.1688, 0.9997], ["C", 0.164, 0.6635, 0.0147], ["C", 0.3293, 0.9957, 0.0146], ["C", 0.1637, 0.1636, 0.0141], ["C", 0.3287, 0.4981, 0.0149], ["C", 0.5, 0.8331, 0.0137], ["C", 0.4965, 0.3317, 0.0133], ["C", 0.6645, 0.6651, 0.0149], ["C", 0.8316, 0.0002, 0.0133], ["C", 0.6618, 0.1629, 0.0143], ["C", 0.8309, 0.4962, 0.0144], ["C", 0.9965, 0.8299, 0.013], ["C", 0.9986, 0.3319, 0.0147], ["Si", 0.166, 0.666, 0.0577], ["Si", 0.3325, 0.999, 0.0574], ["Si", 0.1657, 0.1656, 0.0574], ["Si", 0.3322, 0.4996, 0.0578], ["Si", 0.5004, 0.8337, 0.0573], ["Si", 0.4994, 0.3329, 0.0573], ["Si", 0.6666, 0.6667, 0.0576], ["Si", 0.833, 0.0001, 0.0571], ["Si", 0.6655, 0.1657, 0.0574], ["Si", 0.8331, 0.4995, 0.0575], ["Si", 0.9994, 0.8328, 0.0569], ["Si", 0.9999, 0.3332, 0.0576], ["C", 0.1667, 0.5, 0.0718], ["C", 0.3333, 0.8333, 0.0718], ["C", 0.1667, 1.0, 0.0718], ["C", 0.3333, 0.3333, 0.0718], ["C", 0.5, 0.6667, 0.0718], ["C", 0.5, 0.1667, 0.0718], ["C", 0.6667, 0.5, 0.0718], ["C", 0.8333, 0.8333, 0.0718], ["C", 0.6667, 1.0, 0.0718], ["C", 0.8333, 0.3333, 0.0718], ["C", 0.0, 0.6667, 0.0718], ["C", 0.0, 0.1667, 0.0718], ["Si", 0.1667, 0.5, 0.1151], ["Si", 0.3333, 0.8333, 0.1151], ["Si", 0.1667, 1.0, 0.1151], ["Si", 0.3333, 0.3333, 0.1151], ["Si", 0.5, 0.6667, 0.1151], ["Si", 0.5, 0.1667, 0.1151], ["Si", 0.6667, 0.5, 0.1151], ["Si", 0.8333, 0.8333, 0.1151], ["Si", 0.6667, 1.0, 0.1151], ["Si", 0.8333, 0.3333, 0.1151], ["Si", 0.0, 0.6667, 0.1151], ["Si", 0.0, 0.1667, 0.1151], ["C", 0.1667, 0.6667, 0.1295], ["C", 0.3333, 0.0, 0.1295], ["C", 0.1667, 0.1667, 0.1295], ["C", 0.3333, 0.5, 0.1295], ["C", 0.5, 0.8333, 0.1295], ["C", 0.5, 0.3333, 0.1295], ["C", 0.6667, 0.6667, 0.1295], ["C", 0.8333, 0.0, 0.1295], ["C", 0.6667, 0.1667, 0.1295], ["C", 0.8333, 0.5, 0.1295], ["C", 0.0, 0.8333, 0.1295], ["C", 0.0, 0.3333, 0.1295], ["Si", 0.1667, 0.6667, 0.1727], ["Si", 0.3333, 0.0, 0.1727], ["Si", 0.1667, 0.1667, 0.1727], ["Si", 0.3333, 0.5, 0.1727], ["Si", 0.5, 0.8333, 0.1727], ["Si", 0.5, 0.3333, 0.1727], ["Si", 0.6667, 0.6667, 0.1727], ["Si", 0.8333, 0.0, 0.1727], ["Si", 0.6667, 0.1667, 0.1727], ["Si", 0.8333, 0.5, 0.1727], ["Si", 0.0, 0.8333, 0.1727], ["Si", 0.0, 0.3333, 0.1727], ["C", 1.0, 0.5, 0.1869], ["C", 0.1667, 0.8333, 0.1869], ["C", 0.0, 0.0, 0.1869], ["C", 0.1667, 0.3333, 0.1869], ["C", 0.3333, 0.6667, 0.1869], ["C", 0.3333, 0.1667, 0.1869], ["C", 0.5, 0.5, 0.1869], ["C", 0.6667, 0.8333, 0.1869], ["C", 0.5, 1.0, 0.1869], ["C", 0.6667, 0.3333, 0.1869], ["C", 0.8333, 0.6667, 0.1869], ["C", 0.8333, 0.1667, 0.1869], ["Si", 1.0, 0.5, 0.2302], ["Si", 0.1667, 0.8333, 0.2302], ["Si", 0.0, 0.0, 0.2302], ["Si", 0.1667, 0.3333, 0.2302], ["Si", 0.3333, 0.6667, 0.2302], ["Si", 0.3333, 0.1667, 0.2302], ["Si", 0.5, 0.5, 0.2302], ["Si", 0.6667, 0.8333, 0.2302], ["Si", 0.5, 1.0, 0.2302], ["Si", 0.6667, 0.3333, 0.2302], ["Si", 0.8333, 0.6667, 0.2302], ["Si", 0.8333, 0.1667, 0.2302], ["C", 0.1667, 0.6667, 0.2447], ["C", 0.3333, 0.0, 0.2447], ["C", 0.1667, 0.1667, 0.2447], ["C", 0.3333, 0.5, 0.2447], ["C", 0.5, 0.8333, 0.2447], ["C", 0.5, 0.3333, 0.2447], ["C", 0.6667, 0.6667, 0.2447], ["C", 0.8333, 0.0, 0.2447], ["C", 0.6667, 0.1667, 0.2447], ["C", 0.8333, 0.5, 0.2447], ["C", 0.0, 0.8333, 0.2447], ["C", 0.0, 0.3333, 0.2447], ["H", 0.1667, 0.6667, 0.2691], ["H", 0.3333, 0.0, 0.2691], ["H", 0.1667, 0.1667, 0.2691], ["H", 0.3333, 0.5, 0.2691], ["H", 0.5, 0.8333, 0.2691], ["H", 0.5, 0.3333, 0.2691], ["H", 0.6667, 0.6667, 0.2691], ["H", 0.8333, 0.0, 0.2691], ["H", 0.6667, 0.1667, 0.2691], ["H", 0.8333, 0.5, 0.2691], ["H", 0.0, 0.8333, 0.2691], ["H", 0.0, 0.3333, 0.2691], ["Hf", 0.045, 0.9847, 0.8711], ["O", 0.0359, 0.9904, 0.6636], ["O", 0.6205, 0.0192, 0.839], ["O", 0.1566, 0.8356, 0.6633], ["O", 0.9061, 0.0548, 0.8577], ["Hf", 0.3507, 0.4997, 0.6874], ["O", 0.1612, 0.0101, 0.9127], ["O", 0.1704, 0.8141, 0.9623], ["O", 0.5313, 0.4441, 0.8564], ["O", 0.2547, 0.0635, 0.8513], ["Hf", 0.9865, 0.2856, 0.8778], ["O", 0.6247, 0.5902, 0.7888], ["O", 0.9318, 0.8904, 0.712], ["O", 0.3038, 0.5602, 0.9107], ["Hf", 0.0246, 0.3725, 0.7426], ["O", 0.5642, 0.8532, 0.9052], ["N", 0.0152, 0.7038, 0.7104], ["O", 0.0068, 0.1476, 0.7942], ["O", 0.1246, 0.7695, 0.7838], ["N", 0.2109, 0.5495, 0.7217], ["O", 0.6776, 0.2662, 0.7886], ["O", 0.207, 0.0033, 0.7166], ["Hf", 0.6047, 0.45, 0.9358], ["O", 0.2457, 0.7933, 0.9069], ["O", 0.3458, 0.4689, 0.7771], ["O", 0.8322, 0.1929, 0.9633], ["Hf", 0.1573, 0.6551, 0.6896], ["Hf", 0.7994, 0.7673, 0.8074], ["Hf", 0.0704, 0.842, 0.7472], ["Hf", 0.4877, 0.682, 0.9306], ["O", 0.287, 0.3281, 0.828], ["Hf", 0.3211, 0.9734, 0.9313], ["O", 0.4064, 0.321, 0.9142], ["Hf", 0.8078, 0.5078, 0.6945], ["N", 0.547, 0.1324, 0.7311], ["O", 0.4298, 0.0227, 0.7923], ["Hf", 0.4618, 0.5373, 0.8196], ["N", 0.4364, 0.275, 0.7699], ["Hf", 0.5188, 0.875, 0.8023], ["N", 0.495, 0.6551, 0.721], ["Hf", 0.8308, 0.3322, 0.933], ["O", 0.5122, 0.0152, 0.6651], ["O", 0.9974, 0.5158, 0.6624], ["Hf", 0.2003, 0.2041, 0.9328], ["O", 0.3183, 0.1451, 0.9625], ["Hf", 0.2283, 0.2501, 0.7805], ["N", 0.8093, 0.6457, 0.9599], ["Hf", 0.7008, 0.7521, 0.6997], ["Hf", 0.8393, 0.1054, 0.8209], ["O", 0.3446, 0.8248, 0.7122], ["N", 0.9089, 0.3132, 0.8373], ["O", 0.6786, 0.3501, 0.6648], ["O", 0.1642, 0.3231, 0.9628], ["Hf", 0.3942, 0.0322, 0.6984], ["Hf", 0.7366, 0.5961, 0.8706], ["O", 0.8749, 0.3701, 0.7138], ["Hf", 0.1743, 0.1732, 0.6975], ["O", 0.9987, 0.4959, 0.9626], ["O", 0.8963, 0.7967, 0.8924], ["Hf", 0.8516, 0.421, 0.8087], ["Hf", 0.2142, 0.9389, 0.8102], ["O", 0.0132, 0.4504, 0.9055], ["O", 0.3378, 0.1536, 0.6664], ["N", 0.727, 0.9166, 0.7929], ["O", 0.8312, 0.1754, 0.7501], ["O", 0.4071, 0.7728, 0.7661], ["O", 0.4739, 0.0913, 0.8992], ["O", 0.7285, 0.9496, 0.7196], ["Si", 0.0009, 0.829, 0.6831], ["O", 0.637, 0.6337, 0.9123], ["N", 0.845, 0.6946, 0.6656], ["O", 0.6738, 0.711, 0.8448], ["N", 0.801, 0.1816, 0.9012], ["O", 0.9999, 0.4642, 0.7782], ["O", 0.3355, 0.6709, 0.9636], ["O", 0.1764, 0.0337, 0.7782], ["N", 0.6951, 0.5629, 0.7216], ["Si", 0.3734, 0.7047, 0.733], ["O", 0.8288, 0.5764, 0.8316], ["Hf", 0.6083, 0.0309, 0.8847], ["O", 0.8229, 0.1614, 0.6668], ["N", 0.1746, 0.3203, 0.6672], ["Hf", 0.8864, 0.018, 0.7527], ["O", 0.3605, 0.348, 0.7134], ["O", 0.9915, 0.9947, 0.9607], ["O", 0.6657, 0.3314, 0.9624], ["Hf", 0.3419, 0.2661, 0.8677], ["Hf", 0.171, 0.6172, 0.9303], ["O", 0.4784, 0.995, 0.9618], ["O", 0.4225, 0.6961, 0.8257], ["N", 0.0897, 0.2058, 0.7381], ["Hf", 0.7306, 0.1409, 0.7086], ["O", 0.7391, 0.4472, 0.9041], ["O", 0.6722, 0.8225, 0.9617], ["O", 0.0047, 0.875, 0.8304], ["N", 0.1437, 0.2207, 0.8875], ["O", 0.8994, 0.8327, 0.7669], ["Hf", 0.5159, 0.4784, 0.7476], ["O", 0.3187, 0.6543, 0.6617], ["Hf", 0.8378, 0.8127, 0.9371], ["Si", 0.5217, 0.1769, 0.7693], ["O", 0.6637, 0.8306, 0.6626], ["O", 0.4897, 0.513, 0.9636], ["O", 0.5186, 0.5304, 0.6625]]}, "definitions": "The barrier for holes is the channel's valence edge less the insulator's, and that for electrons is the insulator's conduction edge less the channel's. By our own rule, the glass's valence edge passes over one filled level for every 20 anions, which in oxides usually puts it 0.2 to 0.7 eV under the highest, and with nitrogen can put it further. Its conduction edge passes over up to as many empty levels that are spread over fewer than ten atoms.", "run_times": ["r²SCAN and HSE06 on the channel's crystal (8 atoms): 8 s on 16 vCPUs (Intel Xeon).", "melt, quench and vibrations of the glass with PET-MAD, 6 runs (107 atoms): 871 to 2,624 s each on 4 vCPUs (AMD EPYC, Intel Xeon).", "r²SCAN relaxation of the glass in the DFT code, 6 runs (107 atoms): 244 to 1,054 s each on 16 vCPUs (AMD EPYC, Intel Xeon).", "levels of the glass in the DFT code, once with HSE06 and twice with dielectric-dependent PBE0, 6 runs (107 atoms): 476 to 722 s each on 16 vCPUs (AMD EPYC, Intel Xeon).", "melt and quench of the insulator on the channel with PET-MAD, 10 runs (272 atoms): 1,197 to 1,606 s each on 16 vCPUs (AMD EPYC).", "r²SCAN relaxation of the stack in the DFT code, 10 runs (368 atoms): 251 to 639 s each on 16 vCPUs (Intel Xeon)."]}